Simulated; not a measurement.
{"formula": "Rb2MgZnP2", "space_group": "Ibam", "property": "refractive index and optical absorption", "method": {"name": "r²SCAN+rVV10 by independent particles, moved to HSE06's gap, without excitons, local fields, phonons or spin–orbit coupling", "program": "dft", "known_error": "In our tests on 54 crystals with direct gaps over 1.2 eV, it missed the refractive index measured below the gap by 3% on average, while Abbe numbers were about a quarter too high, and absorption near the edge was often only half the measured."}, "notes": ["The onsets share the error of HSE06's gap. In our tests on 150 semiconductors to which it gave 1 to 4 eV, HSE06 missed the measured gap by 0.3 eV on average, and was up to about 1 eV too narrow in ionic ones.", "The remaining notes are on the crystal's structure and ground state.", "The gap in r²SCAN+rVV10 is typically 20 to 30% too narrow, by our tests."], "caution": "Some of these results are doubtful; see the notes after them.", "values": {"refractive_index_at_long_wavelengths": 2.55, "electronic_permittivity": 6.52, "refractive_index_at_589_nm": 2.85, "refractive_index_at_589_nm_by_polarisation": {"along a": 2.9, "along b": 2.71, "along c": 2.93}, "birefringence_at_long_wavelengths": 0.127, "birefringence_at_589_nm": 0.218, "abbe_number": null, "onset_of_direct_absorption_at_1_per_μm_eV": 2.33, "onset_above_band_gap_eV": 0.52, "onset_of_direct_absorption_at_10_per_μm_eV": 3.06, "direct_absorption_at_589_nm_per_μm": 0.15, "efficiency_of_an_ideal_solar_cell_0.5_μm_thick_by_direct_absorption_percent": 12.5}, "structure": {"cell": {"a": 6.13, "b": 15.796, "c": 6.173}, "sites": [["Rb", "8j", 0.2449, 0.322, 0], ["Mg", "4a", 0, 0, 0.25], ["Zn", "4b", 0.5, 0, 0.25], ["P", "8j", 0.2393, 0.5865, 0]], "relaxed_in": "r²SCAN+rVV10", "starting_structure": "a calculated one from the Alexandria database"}, "ground_state": {"method": "r²SCAN+rVV10", "program": "dft", "energy_above_hull_meV_per_atom": 25, "magnetic_order": "none"}, "notes_on_the_results": {"notes": ["Every transition is moved up by 0.43 eV, which makes the least direct gap 1.88 eV, as in HSE06. The band gap in HSE06 is 1.81 eV, and without phonons nothing is absorbed between the two.", "The transition across r²SCAN+rVV10's least direct gap, at Γ, is forbidden or nearly so: its Kane energy 2|p|²/m is under 0.01 eV. The first transition at that point whose mean Kane energy is 1 eV or more lies 0.41 eV higher.", "Direct absorption that is under 1 per μm, but can still matter in a thick piece, begins at the least direct gap of 1.88 eV.", "Some polarisation reaches 1 per μm at 2.30 eV, and at 2.82 eV all of them do, a spread of 0.52 eV. By axis, it is first reached at 2.30 eV along a, 2.82 eV along b and 2.31 eV along c.", "Up to 9 eV, the mean ε₂, smoothed by 0.1 eV, has peaks of 8.2 at 3.6 eV, 11 at 4.3 eV and 11 at 5.5 eV.", "Light of 589 nm lies above the direct gap, so the index there is the real part of a complex one, which we haven't tested and which can change fast with the wavelength. The mean index rises by 0.2925 from 656 to 486 nm, for an Abbe number of 6.3, which doesn't count, since the crystal absorbs at or near those wavelengths.", "Sunlight (AM1.5G) offers 19.4 mA/cm² above the band gap of 1.81 eV, of which a film 500 nm thick on a mirror, with no reflection at its front, absorbs 9.1 by direct transitions. With only the radiative loss of a perfect absorber with that gap, a film's efficiency would be 12.5%."]}, "run_times": {"this_property": ["HSE06 single point with band energies (12 atoms, 64 k-points, bands at 1 k-point): 14 s on 16 vCPUs (Intel Xeon).", "r²SCAN+rVV10 single point with independent-particle optics (12 atoms, 64 k-points, 105 bands, k·p interpolation between the k-points): 1.9 min on 4 vCPUs (Intel Xeon).", "r²SCAN+rVV10 single point with independent-particle optics (12 atoms, 64 k-points, 1 k-point for the optics, 19 empty bands): 48 s on 4 vCPUs (Intel Xeon).", "Together these used 15 vCPU-minutes."]}}